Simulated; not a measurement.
{"formula": "PbY6O12", "space_group": "P-1", "property": "refractive index and optical absorption", "method": {"name": "r²SCAN by independent particles, moved to HSE06's gap, without excitons, local fields, phonons or spin–orbit coupling", "program": "dft", "known_error": "We have no test on magnets, and in our tests on 54 other crystals with direct gaps over 1.2 eV, it missed the refractive index measured below the gap by 3% on average."}, "notes": ["The onsets share the error of HSE06's gap. We have no test on such magnets, and in our tests on 44 magnetic insulators of 3d metals HSE06 missed the measured gap by 0.7 eV on average.", "The remaining notes are on the crystal's structure and ground state.", "Where the moments lie on non-metals, the gap in r²SCAN can be far narrower than a hybrid functional's.", "r²SCAN can choose the wrong magnetic order, or give one to a crystal that really has none."], "caution": "Some of these results are doubtful; see the notes after them.", "values": {"refractive_index_at_long_wavelengths": 2.26, "electronic_permittivity": 5.11, "refractive_index_at_589_nm": 3.08, "refractive_index_at_589_nm_by_polarisation": {"at 35° from c": 2.33, "at 41° from b": 2.45, "at 33° from a": 4.14}, "birefringence_at_long_wavelengths": 0.623, "birefringence_at_589_nm": 1.807, "abbe_number": null, "onset_of_direct_absorption_at_1_per_μm_eV": 1.89, "onset_above_band_gap_eV": 0.18, "onset_of_direct_absorption_at_10_per_μm_eV": 2.15, "direct_absorption_at_589_nm_per_μm": 6.0, "efficiency_of_an_ideal_solar_cell_0.5_μm_thick_by_direct_absorption_percent": 22.6}, "structure": {"cell": {"a": 6.366, "b": 6.594, "c": 6.64, "alpha": 98.67, "beta": 102.47, "gamma": 96.7}, "sites": [["Pb", "1a", 0, 0, 0], ["Y", "2i", 0.1519, 0.6127, 0.2938], ["Y", "2i", 0.3048, 0.1299, 0.6016], ["Y", "2i", 0.3831, 0.6866, 0.8531], ["O", "2i", 0.0465, 0.682, 0.93], ["O", "2i", 0.0535, 0.9392, 0.312], ["O", "2i", 0.1593, 0.4352, 0.5721], ["O", "2i", 0.3375, 0.0551, 0.9449], ["O", "2i", 0.4214, 0.819, 0.5688], ["O", "2i", 0.4506, 0.5951, 0.1809]], "relaxed_in": "r²SCAN", "starting_structure": "a calculated one from the Alexandria database"}, "ground_state": {"method": "r²SCAN", "program": "dft", "energy_above_hull_meV_per_atom": 60, "magnetic_order": "ferrimagnetic", "kind_of_order_is_decided_in_this_method": false}, "notes_on_the_results": {"notes": ["Every transition is moved up by 1.05 eV, which makes the least direct gap 1.78 eV, as in HSE06. The band gap in HSE06 is 1.71 eV, and without phonons nothing is absorbed between the two.", "The transition across r²SCAN's least direct gap is forbidden or nearly so: its Kane energy 2|p|²/m is under 0.01 eV. No transition at that point up to 3.0 eV higher has a mean Kane energy of 1 eV.", "Some polarisation reaches 1 per μm at 1.87 eV, and at 2.04 eV all of them do, a spread of 0.17 eV. The first polarisation lies at 29° from a and the last at 32° from b, 90° apart.", "Up to 9 eV, the mean ε₂, smoothed by 0.1 eV, has peaks of 6.2 at 2.5 eV and 1.7 at 5.4 eV.", "Light of 589 nm lies above the direct gap, so the index there is the real part of a complex one, which we haven't tested and which can change fast with the wavelength. The mean index doesn't rise from 656 nm to 486, where it is 2.77 and 2.67, so it has no Abbe number.", "Sunlight (AM1.5G) offers 22.3 mA/cm² above the band gap of 1.71 eV, of which a film 500 nm thick on a mirror, with no reflection at its front, absorbs 17.5 by direct transitions. With only the radiative loss of a perfect absorber with that gap, a film's efficiency would be 22.6%. That is as uncertain as the absorption near the edge.", "The shift exceeds the gap that it corrects, so the strength of the absorption near the edge is uncertain. Where that absorption is strong, the index is uncertain too, even at long wavelengths. In a magnet one shift for all transitions is crude, and those within an ion's own shell, which colour many such crystals, are missing. If p, d or f levels of Pb form a band edge, spin–orbit coupling mixes them, which can brighten a weak or forbidden transition, though not one that parity forbids, and can shrink the spread between polarisations.", "The remaining notes are on the crystal's structure and ground state.", "The crystal's relaxation began in space group R-3 with 19 atoms in the primitive cell, and didn't keep that symmetry.", "Against the structure on which the magnetic orders were first compared, the lowest one's relaxation strains the crystal by up to 4.9% and shifts atoms by up to 0.16 Å.", "The ground state's band edges weren't searched for again with spin–orbit coupling, so its gap with that may be too wide."]}, "run_times": {"this_property": ["HSE06 single point with band energies (38 atoms, 18 k-points, bands at 6 k-points, spin-polarised): 3.4 min on 32 vCPUs (Intel Xeon).", "r²SCAN single point with independent-particle optics (38 atoms, 256 k-points, 327 bands, k·p interpolation between the k-points, spin-polarised): 11 min on 16 vCPUs (Intel Xeon).", "r²SCAN single point with independent-particle optics (38 atoms, 256 k-points, 1 k-point for the optics, 109 empty bands, spin-polarised): 10 min on 16 vCPUs (Intel Xeon).", "Together these used 7.5 vCPU-hours."]}}